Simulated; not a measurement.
{"formula": "AlSb2Se2Cl4", "space_group": "P-1", "property": "effective masses", "method": {"name": "r²SCAN+rVV10 without spin–orbit coupling or phonons, as the bare bands' conductivity masses, averaged over each edge's carriers at 300 K", "program": "The DFT code and BoltzTraP2 26.3.1", "known_error": "In our tests against HSE06 with spin–orbit coupling, r²SCAN's mean masses were 8% off for the electrons of 12 semiconductors and 13% off for the holes of nine, which were mostly too light."}, "notes": ["A carrier's mass is the harmonic mean over directions.", "The distance to the next band is the least at one k-point, among the states within 0.1 eV of the edge.", "Spin–orbit coupling on its heavy atoms can change the masses markedly.", "Values are capped at 50 mₑ. A heavier mass is only rough, and the interpolation's noise can make it far too light.", "Coordinates of k are in the reciprocal axes of the conventional cell.", "The remaining notes are on the crystal's structure and ground state.", "The gap in r²SCAN+rVV10 is typically 20 to 30% too narrow, by our tests."], "values": {"electron_mass_mₑ": 1.4, "electron_masses_by_direction_mₑ": {"at 10° from [01−1]": 1.1, "at 16° from [011]": 1.3, "at 9° from a": 2.4}, "electron_density_of_states_mass_mₑ": 1.9, "effective_density_of_conduction_states_at_300_K_per_cm3": 6.5e+19, "conduction_bottom_at": "zone-boundary point k = (0, 0.5, 0.5)", "distance_to_the_next_conduction_band_eV": 0.24, "hole_mass_mₑ": 0.9, "hole_masses_by_direction_mₑ": {"along [01−1]": 0.3, "at 3° from [011]": "over 50", "at 3° from the normal to the bc plane": "over 50"}, "hole_density_of_states_mass_mₑ": 4.4, "effective_density_of_valence_states_at_300_K_per_cm3": 2.3e+20, "valence_top_at": "zone-boundary point k = (0, 0.5, 0)", "distance_to_the_next_valence_band_eV": 0.73}, "structure": {"cell": {"a": 9.108, "b": 11.259, "c": 11.51, "alpha": 68.23, "beta": 78.08, "gamma": 73.24}, "sites": [["Al", "2i", 0.1018, 0.1811, 0.4766], ["Al", "2i", 0.1848, 0.6806, 0.9515], ["Sb", "2i", 0.2895, 0.5609, 0.493], ["Sb", "2i", 0.34, 0.9839, 0.932], ["Sb", "2i", 0.4285, 0.1457, 0.6733], ["Sb", "2i", 0.4315, 0.3723, 0.8394], ["Se", "2i", 0.2288, 0.3482, 0.7214], ["Se", "2i", 0.3518, 0.7844, 0.262], ["Se", "2i", 0.3716, 0.1476, 0.0394], ["Se", "2i", 0.4894, 0.6006, 0.6008], ["Cl", "2i", 0.0095, 0.8376, 0.991], ["Cl", "2i", 0.1151, 0.8262, 0.5619], ["Cl", "2i", 0.1059, 0.3852, 0.4251], ["Cl", "2i", 0.1078, 0.0934, 0.6777], ["Cl", "2i", 0.1044, 0.5806, 0.86], ["Cl", "2i", 0.2736, 0.5416, 0.1223], ["Cl", "2i", 0.3007, 0.0961, 0.3739], ["Cl", "2i", 0.3746, 0.7599, 0.8294]], "relaxed_in": "r²SCAN+rVV10", "starting_structure": "a calculated one from the Materials Project"}, "ground_state": {"method": "r²SCAN+rVV10", "program": "dft", "energy_above_hull_meV_per_atom": 0, "magnetic_order": "none"}, "notes_on_the_results": {"notes": ["Holes, whose edge lies at the zone-boundary point k = (0, 0.5, 0): 0.30 mₑ along [01−1], 82 at 3° from [011] and 320 at 3° from the normal to the bc plane, with a harmonic mean of 0.90. Their density-of-states mass, with all bands and valleys, is 4.41 mₑ. At the edge's own wavevector, the next band lies 0.94 eV lower. Among the states within 0.1 eV of the edge, that vertical distance falls to about 0.73 eV."]}, "run_times": {"this_property": ["r²SCAN+rVV10 single point with band energies, 7 runs (36 atoms, 12 k-points): from 15 s (bands at 1 k-point) to 7.4 min (bands at 272 k-points) on 16 vCPUs (Intel Xeon), summing to 21 min.", "BoltzTraP2, band interpolation and Boltzmann transport (36 atoms, 4 bands, 785 irreducible k-points): 15 s on 4 vCPUs (AMD EPYC).", "Together these used 5.7 vCPU-hours."]}}